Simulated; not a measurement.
{"formula": "SrAg8Te6", "space_group": "R-3", "property": "electric field gradients and quadrupole couplings", "method": {"name": "r²SCAN+rVV10", "program": "dft", "known_error": "In our tests on 74 crystals, 83 quadrupole couplings of various elements lay typically 10% from the measured ones, and within 25% four times in five, though small ones can be far off."}, "notes": ["The gradients are for atoms at rest. Vzz is the tensor's principal value of largest size. A coupling is the size of eQVzz/h, for the isotope's tabulated quadrupole moment Q (Stone, IAEA, INDC(NDS)-0833, 2021). A site's number counts its element's sites in the structure's order.", "Spin–orbit coupling is left out, which can move the gradients at and beside Te. In our tests it moved some heavy elements' by next to nothing, and Bi's in Bi₂Se₃ by over half."], "caution": "Some of these results are doubtful; see the notes after them.", "values": {"sites": {"Ag1": {"Vzz_1e21_V_per_m2": 9.85, "asymmetry": 0.0}, "Ag2": {"Vzz_1e21_V_per_m2": 7.33, "asymmetry": 0.49}, "Sr": {"Vzz_1e21_V_per_m2": -0.25, "asymmetry": 0.0, "Vzz_axis": "along c", "isotope": "87Sr", "quadrupole_coupling_size_MHz": 1.82, "highest_NQR_line_MHz": 0.303}, "Te": {"Vzz_1e21_V_per_m2": -17.3, "asymmetry": 0.37}}}, "structure": {"cell": {"a": 7.669, "c": 23.465}, "sites": [["Ag", "6c", 0, 0, 0.4357], ["Ag", "18f", 0.0287, 0.2589, 0.1385], ["Sr", "3a", 0, 0, 0], ["Te", "18f", 0.005, 0.297, 0.2578]], "relaxed_in": "r²SCAN+rVV10", "starting_structure": "a calculated one from the Alexandria database"}, "ground_state": {"method": "r²SCAN+rVV10", "program": "dft", "energy_above_hull_meV_per_atom": 70, "magnetic_order": "none"}, "notes_on_the_results": {"notes": ["At Ag1, Ag2 and Te, a coarser mesh of k-points may change the gradient by up to a quarter, or by 0.04 × 10²¹ V/m² where it is small.", "The remaining notes are on the crystal's structure and ground state.", "The ground state's Fermi level lies about 0.6 eV below a gap of about 1.0 eV, with 2 holes between them for every 15 atoms."]}, "run_times": {"this_property": ["r²SCAN+rVV10 single point with electric field gradients, 2 runs (15 atoms): 28 s (245 k-points) and 64 s (648 k-points) on 16 vCPUs (Intel Xeon)."]}}